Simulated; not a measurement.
{"formula": "CsInHfF6", "space_group": "P312", "property": "refractive index and optical absorption", "method": {"name": "r²SCAN by independent particles, moved to HSE06's gap, without excitons, local fields, phonons or spin–orbit coupling", "program": "dft", "known_error": "In our tests on 54 crystals with direct gaps over 1.2 eV, it missed the refractive index measured below the gap by 3% on average, while Abbe numbers were about a quarter too high, and absorption near the edge was often only half the measured."}, "notes": ["The onsets rest on HSE06's gap, which is too narrow in such halides, and leave out excitons, which lower a real edge and so take back part of that error. In our tests on five, that gap lay from 1.5 eV under the measured edge of absorption to 0.3 above it.", "The remaining notes are on the crystal's structure and ground state.", "The gap of a halide in r²SCAN is typically 25 to 35% too narrow, by our tests."], "structure": {"cell": {"a": 6.578, "c": 5.638}, "sites": [["Cs", "1a", 0, 0, 0], ["In", "1d", "1/3", "2/3", 0.5], ["Hf", "1f", "2/3", "1/3", 0.5], ["F", "6l", 0.4164, 0.0775, 0.6992]], "relaxed_in": "r²SCAN", "starting_structure": "a calculated one from the Alexandria database"}, "values": {"refractive_index_at_long_wavelengths": 1.54, "electronic_permittivity": 2.38, "refractive_index_at_589_nm": 1.57, "refractive_index_at_589_nm_by_polarisation": {"across c": 1.57, "along c": 1.56}, "birefringence_at_long_wavelengths": 0.011, "birefringence_at_589_nm": 0.005, "abbe_number": 29, "onset_of_direct_absorption_at_1_per_μm_eV": 5.08, "onset_above_band_gap_eV": 0.22, "onset_of_direct_absorption_at_10_per_μm_eV": 5.08, "direct_absorption_at_589_nm_per_μm": 0, "efficiency_of_an_ideal_solar_cell_0.5_μm_thick_by_direct_absorption_percent": 0.0}, "ground_state": {"method": "r²SCAN", "program": "dft", "energy_above_hull_meV_per_atom": 82, "magnetic_order": "none"}, "notes_on_the_results": {"notes": ["Every transition is moved up by 0.70 eV, which makes the least direct gap 5.08 eV, as in HSE06. The band gap in HSE06 is 4.87 eV, and without phonons nothing is absorbed between the two.", "The transition across r²SCAN's least direct gap, at A, is allowed: its Kane energy 2|p|²/m is 1.77 eV, as a mean over polarisations (0.00 across c and 5.3 along c).", "Some polarisation reaches 1 per μm at 5.08 eV, and at 5.68 eV all of them do, a spread of 0.60 eV. By axis, it is first reached at 5.68 eV across c and 5.08 eV along c.", "Up to 12 eV, the mean ε₂, smoothed by 0.1 eV, has peaks of 3.2 at 6.1 eV, 2.7 at 6.6 eV and 4.0 at 9.9 eV."]}, "run_times": {"this_property": ["HSE06 single point with band energies (9 atoms, 36 k-points, bands at 3 k-points): 32 s on 16 vCPUs (Intel Xeon).", "r²SCAN single point with independent-particle optics (9 atoms, 96 k-points, 90 bands, k·p interpolation between the k-points): 43 s on 4 vCPUs (Intel Xeon).", "r²SCAN single point with independent-particle optics (9 atoms, 96 k-points, 1 k-point for the optics, 26 empty bands): 20 s on 4 vCPUs (Intel Xeon).", "Together these used 13 vCPU-minutes."]}}